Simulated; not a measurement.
{"formula": "Mn2Rh3Si", "space_group": "Cmmm", "property": "plasma frequency and Fermi velocity", "method": {"name": "r²SCAN", "program": "The DFT code and BoltzTraP2 26.3.1", "known_error": "In our tests on 28 metals, its plasma frequencies missed the measured ones by 13% in the median and were mostly too high, most of all in the magnets Fe and FeSn, at 1.7 and 2.6 times the measured."}, "notes": ["BoltzTraP2 interpolated the bands from 1463 irreducible k-points. The sums over the Fermi surface are at 300 K, without spin–orbit coupling. The plasma frequency is Drude's, unscreened. All electrons are taken to have one mean free path λ, which isn't calculated. Correlations that make electrons heavier are left out.", "These are the figures of the magnetic order that is given, and can change much with that order.", "The remaining notes are on the crystal's structure and ground state.", "r²SCAN can give a metal moments that are too large, or that the real one lacks, and can choose the wrong order.", "r²SCAN's large moments on Mn made several metals' volumes over 5% too large in our tests."], "values": {"plasma_frequency_eV": 3.67, "rms_fermi_velocity_1e5_m_per_s": 5.59, "resistivity_times_mean_free_path_1e-16_ohm_m2": 22.1, "lowest_plasma_frequency_eV": 2.96, "highest_plasma_frequency_eV": 4.05, "resistivity_times_mean_free_path_along_best_axis_1e-16_ohm_m2": 18.3, "resistivity_times_mean_free_path_along_worst_axis_1e-16_ohm_m2": 30.5, "spin_polarisation_of_current_percent": 23}, "structure": {"cell": {"a": 4.221, "b": 12.678, "c": 6.056}, "sites": [["Mn", "2a", 0, 0, 0], ["Mn", "2d", 0, 0, 0.5], ["Mn", "4i", 0, 0.3336, 0], ["Rh", "4l", 0, 0.5, 0.2597], ["Rh", "8n", 0, 0.1718, 0.2686], ["Si", "4j", 0, 0.3398, 0.5]], "relaxed_in": "r²SCAN", "starting_structure": "a calculated one from the Alexandria database"}, "ground_state": {"method": "r²SCAN", "program": "dft", "energy_above_hull_meV_per_atom": 0, "magnetic_order": "ferromagnetic"}, "notes_on_the_results": {"notes": ["The plasma frequency is 4.05 eV along a, 3.92 along b and 2.96 along c, with a root mean square of 3.67.", "The resistivity times λ is 18.3 × 10⁻¹⁶ Ω m² along a, 20.6 along b and 30.5 along c, with a harmonic mean of 22.1.", "The mean plasma frequency is 2.88 eV for the majority spin and 2.28 eV for the minority spin, which add in squares. In these sums the two spins have 0.15 and 0.08 states per eV and atom, with root-mean-square velocities of 5.40 and 5.93 × 10⁵ m/s. With one relaxation time, the current's spin polarisation is 23%, in favour of the majority spin."]}, "run_times": {"this_property": ["r²SCAN single point with band energies, 11 runs (12 atoms, 576 k-points, spin-polarised): from 24 s (bands at 88 k-points) to 54 s (bands at 320 k-points) on 16 vCPUs, summing to 7.6 min.", "BoltzTraP2, band interpolation and Boltzmann transport, 4 runs (12 atoms, 12 bands): from 8 s (88 irreducible k-points) to 18 s (1,463 irreducible k-points) on 4 vCPUs (AMD EPYC), summing to 44 s.", "Together these used 2.1 vCPU-hours."]}}